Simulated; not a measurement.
{"formula": "Fe2Al3", "space_group": "I4/mmm", "property": "plasma frequency and Fermi velocity", "method": {"name": "r²SCAN", "program": "The DFT code and BoltzTraP2 26.3.1", "known_error": "In our tests on 28 metals, its plasma frequencies missed the measured ones by 13% in the median and were mostly too high, most of all in the magnets Fe and FeSn, at 1.7 and 2.6 times the measured."}, "notes": ["BoltzTraP2 interpolated the bands from 302 irreducible k-points. The sums over the Fermi surface are at 300 K, without spin–orbit coupling. The plasma frequency is Drude's, unscreened. All electrons are taken to have one mean free path λ, which isn't calculated. Correlations that make electrons heavier are left out.", "These are the figures of the magnetic order that is given, and can change much with that order.", "The remaining notes are on the crystal's structure and ground state.", "r²SCAN puts the magnetic metals Cr, Fe and Co too low in energy beside many of their compounds, so one that has been made can seem unstable, most of all where that element is among its competing phases.", "r²SCAN can give a metal moments that are too large, or that the real one lacks, and can choose the wrong order."], "values": {"plasma_frequency_eV": 2.97, "rms_fermi_velocity_1e5_m_per_s": 2.8, "resistivity_times_mean_free_path_1e-16_ohm_m2": 16.7, "lowest_plasma_frequency_eV": 1.66, "highest_plasma_frequency_eV": 3.44, "resistivity_times_mean_free_path_along_best_axis_1e-16_ohm_m2": 12.7, "resistivity_times_mean_free_path_along_worst_axis_1e-16_ohm_m2": 43.9}, "structure": {"cell": {"a": 2.956, "c": 14.215}, "sites": [["Fe", "4e", 0, 0, 0.3987], ["Al", "2a", 0, 0, 0], ["Al", "4e", 0, 0, 0.1894]], "relaxed_in": "r²SCAN", "starting_structure": "a calculated one from the Alexandria database"}, "ground_state": {"method": "r²SCAN", "program": "dft", "energy_above_hull_meV_per_atom": 56, "magnetic_order": "antiferromagnetic"}, "notes_on_the_results": {"notes": ["The plasma frequency is 3.44 eV in the ab plane and 1.66 along c, with a root mean square of 2.97.", "The resistivity times λ is 12.7 × 10⁻¹⁶ Ω m² in the ab plane and 43.9 along c, with a harmonic mean of 16.7."]}, "run_times": {"this_property": ["r²SCAN single point with band energies, 3 runs (10 atoms, 768 k-points, spin-polarised): from 13 s (bands at 116 k-points) to 17 s (bands at 320 k-points) on 16 vCPUs (AMD EPYC), summing to 46 s.", "BoltzTraP2, band interpolation and Boltzmann transport, 2 runs (10 atoms, 14 bands): 5 s (116 irreducible k-points) and 6 s (302 irreducible k-points) on 4 vCPUs (Intel Xeon).", "Together these used 13 vCPU-minutes."]}}